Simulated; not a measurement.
{"formula": "Rh2TiSn", "space_group": "I4/mmm", "property": "relaxed structure and ground state", "method": {"name": "r²SCAN+D4", "program": "dft", "in_general": "The crystal is relaxed with density functional theory in a plane-wave PAW code, using r²SCAN+D4, with spin. That is r²SCAN, a meta-GGA functional, with the D4 correction for dispersion forces. DFT starts from a learned potential's guess (PET-MAD or PET-OMat) where that lies near the starting structure, and from the starting structure too where the guess goes far. A few collinear magnetic orders are tried wherever a moment survives, and the relaxation keeps the starting symmetry unless such an order lowers it. All this is at 0 K, for perfectly ordered crystals, without zero-point energy, spin–orbit coupling or a Hubbard U. D4 adds an attraction between pairs of atoms, whose strength goes by their elements, their numbers of neighbours and their estimated charges, and a term for triples. For many elements the pairs' strength can change abruptly with the number of neighbours, which put steps of up to 40 meV per atom in the energies of their measured crystals as we scaled the cells. Such steps turned up with Be, Na, Mg, K, Ca, Cr, Mn, Fe, Co, Ni, Rb, Sr, Tc, Ru, Pd, In, Sn, Cs, Ba, Eu, Re, Os, Tl and Pb, though seldom with some of them. Smaller ones, of up to about 7 meV per atom, also turned up with some of the other elements, most often Mo and W.", "caveats": ["Grey tin, the reference for Sn, really lies about 0.02 eV per atom below white tin, the metal (Mehl et al., arXiv:2010.07168), and r²SCAN makes that 0.13. So a metal's formation energy can be about 0.1 eV too high for each Sn atom, as our fit to measured intermetallics also finds, with a wide scatter. That changes its energy above competing phases only as far as elemental Sn is one of those competing phases."]}, "notes": ["Grey tin, the reference for Sn, really lies about 0.02 eV per atom below white tin, the metal (Mehl et al., arXiv:2010.07168), and r²SCAN makes that 0.13. So a metal's formation energy can be about 0.1 eV too high for each Sn atom, as our fit to measured intermetallics also finds, with a wide scatter. That changes its energy above competing phases only as far as elemental Sn is one of those competing phases.", "The dispersion term of r²SCAN+D4 can change abruptly with an atom's number of neighbours. As we scaled measured crystals' cells, this put steps of up to 7 meV per atom in the energies of some with Sn. We didn't check this crystal or its elements' references for such a step. One could make its cell and energy wrong."], "values": {"volume_Å3_per_atom": 15.38, "density_g_per_cm3": 10.05, "formation_energy_eV_per_atom": -0.797, "band_gap_eV": 0.0, "magnetic_order": "none"}, "structure": {"cell": {"a": 4.107, "c": 7.294}, "sites": [["Rh", "4d", 0, 0.5, 0.25], ["Ti", "2a", 0, 0, 0], ["Sn", "2b", 0, 0, 0.5]], "relaxed_in": "r²SCAN+D4", "starting_structure": "a calculated one from the Open Quantum Materials Database", "before_relaxation": {"space_group": "I4/mmm", "cell": {"a": 4.146, "c": 7.364}, "sites": [["Rh", "4d", 0, 0.5, 0.25], ["Ti", "2a", 0, 0, 0], ["Sn", "2b", 0, 0, 0.5]]}}, "notes_on_the_results": {"notes": ["Relaxed Rh₂TiSn: space group I4/mmm, 4 atoms in the primitive cell, 15.38 Å³ per atom, 10.05 g/cm³", "Neighbours: Rh has 4 Ti at 2.75 Å, 4 Sn at 2.75 Å and 4 Rh at 2.90 Å [cuboctahedron]. Ti has 8 Rh at 2.75 Å and 4 Sn at 2.90 Å [cuboctahedron]. Sn has 8 Rh at 2.75 Å and 4 Ti at 2.90 Å [cuboctahedron].", "Formation energy: −0.797 eV per atom, from fcc Rh (space group Fm-3m), ω-Ti (space group P6/mmm; r²SCAN+D4 puts this form 18 meV per atom lower than hcp Ti) and grey Sn (space group Fd-3m).", "Magnetism: no moments. No lower state came from starting with parallel or opposed spins.", "Band gap (r²SCAN+D4): none, so it is a metal. The density of states at the Fermi level, averaged over about 0.1 eV, is 0.38 per eV per atom."]}, "run_times": {"this_calculation": ["The learned potential PET-MAD, first guess at the structure, which DFT may not use (4 atoms): 10 s on 4 vCPUs (Intel Xeon).", "r²SCAN+D4 single point, 8 runs: from 6 s (4 atoms, 144 k-points, spin-polarised) to 17 s (8 atoms, 300 k-points, spin-polarised, light settings) on 4 vCPUs (Intel Xeon), summing to 78 s.", "r²SCAN+D4 relaxation (4 atoms, 600 k-points, 6 steps): 10 s on 4 vCPUs (Intel Xeon).", "r²SCAN+D4 relaxation (4 atoms, 3,456 k-points, 5 steps): 13 s on 16 vCPUs (AMD EPYC).", "r²SCAN+D4 single point with band energies (4 atoms, 800 k-points, bands at 301 k-points): 11 s on 4 vCPUs (Intel Xeon).", "Together these used 11 vCPU-minutes."]}}